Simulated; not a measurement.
{"formula": "Ba2SrRuO6", "space_group": "Fm-3m", "property": "optical response and colour of a metal", "method": {"name": "r²SCAN", "program": "dft", "known_error": "In our tests on 21 metals, its reflectance near 633 nm missed the measured one by 4 percentage points in the median, but by 19 to 28 in copper, TiN and AuAl₂, and in an earlier test by 38 in VN."}, "notes": ["The spectrum is that of independent particles, without local fields or spin–orbit coupling. The free electrons' damping isn't calculated, but taken as 0.1 eV. The transitions between bands are smeared by 0.1 eV, and their lifetimes, which would smooth peaks and dips, are left out.", "A reflectance is a flat surface's at normal incidence, and the colour is that of its mirror reflection in daylight. They and ε are means over polarisations. The film is free-standing and has that mean ε, and the sunlight is AM1.5G. The sphere is far smaller than the wavelength, and a value for a range is a mean over photon energy.", "These are the figures of the magnetic order that is given, and can change much with that order. The plasma energy and colour can be far off if the moments are false.", "The lowest plasmon is taken as the first energy at which ε₁ rises through zero with an ε₂ under 2, or under 5 if that zero is sharp. The strongest peak of energy loss can lie far higher.", "The remaining notes are on the crystal's structure and ground state.", "Without a U, r²SCAN can turn an insulating oxide or halide with moments into a metal.", "r²SCAN can give a metal moments that are too large, or that the real one lacks, and can choose the wrong order."], "caution": "The crystal's structure or ground state is in some doubt; see the notes after the results.", "structure": {"cell": {"a": 8.546}, "sites": [["Ba", "8c", 0.25, 0.25, 0.25], ["Sr", "4a", 0, 0, 0], ["Ru", "4b", 0.5, 0.5, 0.5], ["O", "24e", 0.2767, 0, 0]], "relaxed_in": "r²SCAN", "starting_structure": "a calculated one from the Alexandria database"}, "values": {"unscreened_plasma_energy_of_free_electrons_eV": 1.26, "lowest_plasmon_eV": 0.67, "interband_onset_eV": null, "width_of_clear_window_above_plasmon_eV": 0.85, "reflectance_percent": {"450 nm": 30, "550 nm": 21, "633 nm": 22, "650 nm": 22}, "permittivity_at_633_nm": {"ε1": 6.8, "ε2": 2.8}, "interband_ε2": {"0.5 eV": 1.1, "0.75 eV": 0.13, "1 eV": 0.17, "1.25 eV": 0.51, "1.5 eV": 0.94, "2 eV": 3.0, "3 eV": 4.7, "5 eV": 0.15}, "colour_CIELAB": {"L*": 54, "a*": 5, "b*": -10, "C*": 12}, "sunlight_absorbed_by_an_opaque_piece_percent": 80, "daylight_through_a_10_nm_film_percent": 68, "absorption_of_a_small_sphere_in_water_um2_per_um3": {"400 to 700 nm": 13, "700 to 1350 nm": 1.5}, "mean_interband_ε2_from_800_to_2500_nm": 0.43}, "ground_state": {"method": "r²SCAN", "program": "dft", "energy_above_hull_meV_per_atom": 14, "magnetic_order": "ferromagnetic"}, "notes_on_the_results": {"notes": ["With the transitions between bands, the lowest plasmon lies at 0.67 eV, where the mean ε₁ rises through zero and ε₂, with the free electrons' part, is 0.79.", "Up to 8 eV, the mean ε₂ of the transitions between bands has local peaks of 7.5 at 2.8 eV, 6.3 at 6.2 eV and 7.5 at 7.7 eV. It is already over 1 at 0.3 eV, the lowest energy that is looked at, so no onset is given. But it falls under 1 higher up. Counting only energies below 5 eV, it stays there longest from 3.76 eV, and that stretch ends at 5.48 eV. It stays under 1 from the plasmon up to 1.52 eV, which is a clear window of 0.85 eV.", "Between 0.5 and 5 eV, a small sphere of it in water absorbs with its most prominent peak at 3.00 eV, where its cross-section for each volume is 34 μm² per μm³ and ε is 1.3 + 4.7i. The sphere's plasmon needs ε₁ near −3.5 and a small ε₂.", "The remaining notes are on the crystal's structure and ground state.", "Another structure of this formula, one built by analogy with a form of Ba₂SrOsO₆, in space group I4/m, lies 12 meV per atom below the crystal.", "The Ru ions lie on a symmetry axis and, by a rough count from the net moment, may have their d level partly filled. Uniform strains that split it led to no clearly lower state, but no run started from a Jahn–Teller distortion that alternates from ion to ion. So r²SCAN could have missed a gap that needs such a distortion, or an order of the orbitals or charges.", "The ground state leaves out spin–orbit coupling, which is strong on Ru, and can change or remove the moments, and with them the order and any gap."]}, "run_times": {"this_property": ["r²SCAN single point with independent-particle optics (10 atoms, 8×8×8 k-mesh, 111 bands, k·p interpolation between the k-points, spin-polarised): 88 s on 4 vCPUs (Intel Xeon)."]}}